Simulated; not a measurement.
{"material": "amorphous Ge₂₇Se₇₃", "family": "selector and phase-change alloys", "design": {"base": "Se", "second": "Ge", "second_percent": 27, "third": null, "third_percent": 0, "fourth": null, "fourth_percent": 0}, "nominal_atomic_percent": {"Ge": 27.0, "Se": 73.0}, "method": "One cell of this glass, which learned potentials quenched from the melt and DFT then relaxed. One cell's values scatter about the glass's. The melts were cooled under a load, which was chosen to bring six trial glasses near their measured densities. So fast a quench leaves more disorder than a real glass has, and the composition may really crystallise or unmix. VASP then calculated the cells in r²SCAN+rVV10 at one k-point, without spin. A cell counts as relaxed if no force is over 0.15 eV/Å. A learned potential proposes how the ions follow a strain or a field, and directions in which it slides are pinned. That can leave one cell's modulus a fifth too high. The moduli are Voigt's averages, an upper bound. Neighbours are counted within 0.4 Å of the sum of their covalent radii but not across four-membered rings, and their means are over the atoms. The mean bond length averages each kind of bond's median. The formation energy is from the elements' crystals and molecules, whose runs had their own cutoff and k-meshes, with no correction. The electrons' responses are plain r²SCAN's. The spectrum is of independent electrons on a finer mesh, with the empty bands raised by HSE06's shift. Tauc's line is fitted where α is 100,000 to 400,000 per cm. The index is at 1550 nm, from that spectrum alone. The index leaves out the defects' absorption, below the Tauc gap or under 0.25 eV in r²SCAN. A nearly gapless cell's index can be a fifth from the others'.", "check_against_measurements": {"summary": "Against measurements on chalcogenide films and glasses, this method's mean error, and its root-mean-square error in a change, were: density 3% low and 4% (32 cases, and 1 with no value); Young's modulus 14% low and 20% (32 cases); index 7% high and 11% (18 cases); dielectric constant κ 4% high and 24% (8 cases, and 2 with no value); Tauc gap 22% low and 29% (27 cases). Over amorphous materials of all sorts, they were 1% high and 2% for 50 bond lengths, and 1% high and 13% for 53 coordination numbers. Between like materials the Tauc gap did no better than predicting no change. There were too few cases to judge dielectric constant κ. No formation energy or thermal conductivity was compared.", "properties": {"density": {"bar": "met", "least_change_taken_as_resolved": "10%"}, "Young's modulus": {"bar": "missed, with an error in a change of 20%, against a bar of 13% and 44% for predicting no change", "least_change_taken_as_resolved": "22%"}, "refractive index": {"bar": "missed, with an error in a change of 11%, against a bar of 3.5% and 22% for predicting no change", "least_change_taken_as_resolved": "13%"}, "mean bond length": {"bar": "missed, with an error in a change of 2.7% among films, against a bar of 2% and 22% for predicting no change", "least_change_taken_as_resolved": "4%"}, "mean coordination number": {"bar": "missed, with an error in a change of 13% (15% among films), against a bar of 10% and 69% for predicting no change", "least_change_taken_as_resolved": "17%"}}, "failed": {"Tauc gap, between like materials": "an error in a change of 29%, against a bar of 9% and 24% for predicting no change"}}, "atoms_in_the_cell": {"Ge": 27, "Se": 73}, "density_g_per_cm3": 4.101, "youngs_modulus_gpa": 15.429, "mean_coordination": 2.54, "mean_bond_length_angstrom": 2.375, "formation_energy_ev_per_atom": -0.175, "static_dielectric_constant": 7.357, "refractive_index": 2.38, "tauc_gap_ev": 2.021, "bulk_modulus_gpa": 11.301, "shear_modulus_gpa": 6.063, "electronic_dielectric_constant": 5.654, "hse06_gap_between_levels_at_gamma_ev": 2.146, "failures": [], "structure_from_the_learned_potential": {"cubic_cell_side_angstrom": 14.575, "positions_angstrom": {"Ge": [[0.418, 5.582, 13.376], [4.355, 1.227, 14.53], [12.633, 3.046, 12.113], [9.673, 14.096, 8.824], [8.559, 4.107, 5.138], [11.9, 0.99, 10.111], [3.047, 4.133, 6.528], [7.794, 12.945, 2.987], [13.87, 11.129, 1.368], [6.607, 0.564, 10.57], [1.716, 7.78, 10.949], [9.879, 5.004, 13.554], [0.848, 4.663, 4.046], [1.764, 13.006, 14.537], [2.347, 10.137, 5.178], [13.467, 9.238, 3.628], [10.278, 12.503, 5.627], [10.038, 4.097, 1.868], [7.702, 10.097, 0.506], [9.765, 8.153, 9.794], [10.121, 1.114, 3.933], [10.939, 8.824, 6.485], [2.994, 0.645, 11.046], [8.539, 6.346, 7.175], [8.872, 10.231, 11.871], [4.558, 1.102, 7.716], [4.738, 12.633, 5.323]], "Se": [[4.779, 13.683, 11.034], [11.076, 5.95, 0.815], [6.751, 5.095, 6.295], [1.039, 2.307, 3.719], [10.049, 10.497, 0.345], [2.744, 12.249, 4.122], [6.893, 2.252, 12.195], [0.918, 7.276, 8.76], [1.737, 12.213, 12.286], [6.657, 1.806, 8.572], [9.165, 11.262, 3.958], [11.555, 2.874, 3.22], [2.193, 5.571, 11.789], [3.032, 5.487, 4.587], [12.936, 12.718, 14.457], [3.049, 2.209, 12.823], [8.698, 10.267, 9.517], [6.775, 9.833, 12.889], [9.389, 2.903, 14.51], [1.457, 6.367, 0.801], [0.789, 3.369, 7.021], [13.009, 8.939, 1.303], [5.058, 8.04, 1.657], [1.845, 10.723, 7.452], [1.767, 2.589, 1.53], [8.451, 1.785, 5.464], [7.962, 6.279, 13.016], [10.37, 5.094, 6.321], [2.83, 2.0, 9.105], [10.107, 1.839, 8.807], [8.3, 6.31, 9.526], [8.084, 4.807, 2.957], [11.897, 13.339, 9.291], [5.744, 10.577, 6.022], [14.062, 3.465, 13.921], [3.919, 5.093, 8.533], [0.954, 13.999, 11.019], [4.123, 2.924, 1.612], [4.311, 2.269, 5.696], [9.795, 12.025, 13.14], [6.622, 0.791, 13.993], [1.089, 8.449, 4.111], [4.425, 13.322, 7.596], [8.491, 13.162, 7.015], [3.565, 9.261, 10.948], [8.589, 8.577, 6.297], [6.134, 14.181, 4.195], [4.453, 9.01, 4.86], [10.353, 8.357, 12.078], [4.744, 7.301, 7.986], [3.707, 13.791, 1.005], [8.32, 13.492, 10.692], [14.107, 5.058, 5.966], [0.077, 9.353, 8.09], [11.709, 7.753, 8.47], [5.282, 7.832, 10.168], [9.169, 0.068, 2.018], [11.878, 7.745, 4.587], [4.743, 6.831, 14.162], [1.615, 10.877, 0.957], [0.204, 8.871, 12.416], [14.312, 5.872, 2.337], [11.699, 14.315, 5.056], [14.487, 14.353, 0.574], [13.438, 11.592, 3.684], [11.762, 11.039, 6.773], [13.701, 2.534, 10.036], [6.231, 5.099, 14.247], [11.114, 4.783, 11.536], [13.336, 7.023, 12.439], [11.5, 1.0, 12.448], [7.364, 8.185, 1.885], [6.49, 11.975, 1.29]]}}, "structure_relaxed_by_dft": {"cubic_cell_side_angstrom": 14.625, "positions_angstrom": {"Ge": [[0.433, 5.621, 13.457], [4.367, 1.221, 14.581], [12.682, 3.091, 12.173], [9.691, 14.163, 8.829], [8.577, 4.126, 5.178], [11.937, 1.003, 10.158], [3.053, 4.136, 6.523], [7.77, 13.001, 3.01], [13.935, 11.131, 1.358], [6.628, 0.574, 10.593], [1.707, 7.743, 10.966], [9.892, 5.006, 13.58], [0.872, 4.66, 4.034], [1.799, 13.026, 0.002], [2.391, 10.168, 5.227], [13.531, 9.268, 3.654], [10.282, 12.544, 5.634], [10.003, 4.091, 1.872], [7.741, 10.175, 0.506], [9.798, 8.233, 9.841], [10.102, 1.123, 3.984], [10.973, 8.883, 6.506], [3.022, 0.624, 11.073], [8.588, 6.413, 7.2], [8.872, 10.314, 11.916], [4.581, 1.111, 7.755], [4.755, 12.683, 5.366]], "Se": [[4.817, 13.718, 11.046], [11.051, 5.951, 0.832], [6.79, 5.123, 6.372], [1.067, 2.305, 3.677], [10.095, 10.592, 0.327], [2.754, 12.304, 4.184], [6.881, 2.248, 12.232], [0.903, 7.237, 8.778], [1.868, 12.244, 12.368], [6.673, 1.845, 8.606], [9.124, 11.301, 3.985], [11.531, 2.88, 3.235], [2.193, 5.565, 11.847], [3.073, 5.472, 4.563], [13.022, 12.703, 14.453], [3.078, 2.189, 12.853], [8.689, 10.324, 9.546], [6.78, 9.896, 12.953], [9.355, 2.914, 14.551], [1.499, 6.416, 0.813], [0.804, 3.333, 6.973], [13.105, 8.92, 1.324], [5.138, 7.983, 1.67], [1.987, 10.655, 7.537], [1.796, 2.684, 1.489], [8.483, 1.81, 5.568], [7.966, 6.267, 13.019], [10.405, 5.157, 6.305], [2.829, 1.978, 9.124], [10.15, 1.857, 8.834], [8.372, 6.35, 9.555], [8.033, 4.753, 2.982], [11.906, 13.396, 9.312], [5.707, 10.619, 6.131], [14.107, 3.494, 13.991], [3.926, 5.098, 8.522], [0.997, 14.013, 11.128], [4.161, 2.976, 1.567], [4.339, 2.268, 5.725], [9.8, 12.119, 13.173], [6.633, 0.764, 14.016], [1.099, 8.479, 4.204], [4.509, 13.372, 7.64], [8.499, 13.198, 7.038], [3.541, 9.247, 10.942], [8.62, 8.656, 6.317], [6.132, 14.25, 4.211], [4.508, 9.083, 4.838], [10.359, 8.44, 12.139], [4.701, 7.328, 7.926], [3.664, 13.913, 1.119], [8.359, 13.565, 10.72], [14.204, 5.083, 5.973], [0.141, 9.354, 8.119], [11.74, 7.831, 8.502], [5.282, 7.865, 10.1], [9.141, 0.09, 2.062], [11.959, 7.775, 4.642], [4.81, 6.821, 14.222], [1.651, 10.901, 1.025], [0.215, 8.889, 12.42], [14.388, 5.871, 2.322], [11.699, 14.358, 5.064], [14.541, 14.363, 0.528], [13.449, 11.628, 3.663], [11.788, 11.1, 6.783], [13.727, 2.579, 10.078], [6.279, 5.045, 14.271], [11.122, 4.788, 11.563], [13.383, 7.051, 12.549], [11.57, 1.022, 12.509], [7.44, 8.241, 1.865], [6.507, 12.052, 1.272]]}}, "run_times": ["melt and quench on a learned NEP in LAMMPS, and an anneal on PET-MAD-S 1.6, 6 runs (100 atoms): 756 to 810 s each on 4 vCPUs (AMD EPYC, Intel Xeon).", "r²SCAN+rVV10 relaxation in VASP, 6 runs (100 atoms): 324 to 1,187 s each on 16 vCPUs (AMD EPYC, Intel Xeon).", "r²SCAN response to a field in VASP, 4 runs (100 atoms): 1,143 to 2,182 s each on 16 vCPUs (AMD EPYC, Intel Xeon).", "r²SCAN+rVV10 force constants in VASP, 4 runs (100 atoms): 451 to 739 s each on 16 vCPUs (AMD EPYC, Intel Xeon).", "r²SCAN+rVV10 elastic constants in VASP, 6 runs (100 atoms): 774 to 1,617 s each on 16 vCPUs (AMD EPYC, Intel Xeon).", "HSE06 levels in VASP, 4 runs (100 atoms): 149 to 304 s each on 16 vCPUs (AMD EPYC, Intel Xeon).", "r²SCAN optical spectrum in VASP, 4 runs (100 atoms): 479 to 614 s each on 16 vCPUs (AMD EPYC, Intel Xeon)."]}